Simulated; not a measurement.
{"formula": "SrGeOS2", "space_group": "P2_12_12_1", "property": "relaxed structure and formation energy", "method": {"name": "r²SCAN", "program": "dft", "known_error": "On compounds other than oxides and halides in our tests, it missed measured formation enthalpies by 0.06 eV per atom and volumes by 1.6% on average. Its competing phases and elements may have used any of our builds. Put on one zero, their energies agreed within 0.13 meV per atom in nine of ten, but about one magnetic run in fifty ended in another state."}, "notes": ["A learned potential took the relaxation's first steps, and DFT finished it. No distortion of lower symmetry was looked for, except any that an order of spins or orbitals brings, so the crystal may be unstable against one.", "The hull is built from a list of measured and predicted phases of these elements, in the same method. Most of those were relaxed by a learned potential and then loosely by DFT, which in a few left the potential's cell as it was.", "A label such as S1 counts that element's sites, in the structure's order.", "Our list of phases has no other structure of this formula, so none was compared.", "The gap in r²SCAN is typically 20 to 30% too narrow, by our tests."], "structure": {"cell": {"a": 4.69, "b": 8.106, "c": 12.205}, "sites": [["Sr", "4a", 0.1114, 0.0799, 0.1434], ["Ge", "4a", 0.2392, 0.3436, 0.5687], ["O", "4a", 0.022, 0.823, 0.0372], ["S", "4a", 0.0909, 0.4158, 0.0312], ["S", "4a", 0.1086, 0.2622, 0.7299]], "relaxed_in": "r²SCAN", "before_relaxation": {"source": "a guess, made by putting other elements into another crystal's structure, and relaxing or resizing it with learned potentials", "space_group": "P2_12_12_1", "cell": {"a": 4.678, "b": 8.098, "c": 12.279}, "sites": [["Sr", "4a", 0.1111, 0.08, 0.1432], ["Ge", "4a", 0.2352, 0.3445, 0.5685], ["O", "4a", 0.0293, 0.8239, 0.036], ["S", "4a", 0.0947, 0.4145, 0.0312], ["S", "4a", 0.1069, 0.2646, 0.7294]]}}, "values": {"formation_energy_eV_per_atom": -1.729, "energy_above_hull_meV_per_atom": 0, "cohesive_energy_eV_per_atom": 4.61, "band_gap_eV": 3.74, "gap_is_direct": true, "least_direct_gap_eV": 3.74, "density_g_per_cm3": 3.44, "volume_Å3_per_atom": 23.2, "magnetic_order": "none", "dimensions_of_bonding": 3, "is_polar": false, "nearest_neighbours_Å": {"Ge–O": 1.79, "Ge–S": 2.16, "Sr–O": 2.49}, "neighbours": {"Sr": "1 O at 2.49 Å and 6 S at 3.05 to 3.24 Å", "Ge": "2 O at 1.79 and 1.80 Å (102° apart) and 2 S at 2.16 Å [GeO₂S₂ tetrahedron, angles 98 to 125°]", "O": "2 Ge at 1.79 and 1.80 Å (131° apart) and 1 Sr at 2.49 Å", "S1": "1 Ge at 2.16 Å and 3 Sr (1 at 3.05, 1 at 3.10 and 1 at 3.24 Å)", "S2": "1 Ge at 2.16 Å and 3 Sr (1 at 3.08, 1 at 3.10 and 1 at 3.24 Å)"}, "shortest_distances_of_other_pairs_Å": {"Ge–Ge": 3.26, "Sr–Ge": 3.62}, "lowest_mixture_of_other_formulas": [{"formula": "SrGe2O3S2", "space_group": "P2_1/c", "share_of_atoms": 0.533, "formation_energy_eV_per_atom": -1.767, "structure_is_from": "OQMD"}, {"formula": "Sr2GeS4", "space_group": "Ama2", "share_of_atoms": 0.467, "formation_energy_eV_per_atom": -1.637, "structure_is_by_analogy": true}], "energy_above_that_mixture_meV_per_atom": -22}, "measured": ["Measured: band gap 3.9 eV (298 K, UV-vis diffuse reflectance).", "Measured on SrGeOS2 (orthorhombic): density 3.536 g/cm³ (calculated from X-ray cell).", "Measured on SrGeOS2 (orthorhombic): density 3.51 g/cm³ (calculated from X-ray cell)."], "notes_on_the_results": {"notes": ["Through its 1 O and 6 S, Sr shares edges with 4 Sr and 2 Ge, and corners with 4 Sr and 4 Ge. Through its 2 O and 2 S, Ge shares edges with 2 Sr, and corners with 4 Sr and 2 Ge (Ge–O–Ge 131°).", "The formation energy is relative to fcc Sr (ferromagnetic in r²SCAN, unlike the real metal; the moments lower that metal by about 8 meV per Sr atom), diamond Ge, O₂ molecules and orthorhombic S₈.", "The relaxed crystal is itself among the listed phases, one built by analogy with a form of SrGeOSe₂.", "No moments survive from a start with parallel spins.", "The band gap is direct, at Γ."]}, "run_times": {"relaxation_and_ground_state": ["The learned potential PET-MAD, first guess at the structure, which DFT may not use (20 atoms): 14 s on 4 vCPUs (AMD EPYC).", "r²SCAN single point, 2 runs (20 atoms): 32 s (24 k-points, spin-polarised) and 42 s (96 k-points) on 4 vCPUs (AMD EPYC).", "r²SCAN relaxation (20 atoms, 24 k-points, 5 steps): 14 s on 16 vCPUs (AMD EPYC).", "r²SCAN single point with band energies (20 atoms, 24 k-points, bands at 54 k-points): 21 s on 16 vCPUs (AMD EPYC).", "r²SCAN single point with band energies (20 atoms, 24 k-points, bands at 4 k-points): 25 s on 4 vCPUs (AMD EPYC).", "Together these used 17 vCPU-minutes."]}}